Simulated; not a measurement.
{"formula": "Tl2CdSnSe4", "space_group": "I-42m", "property": "refractive index and optical absorption", "method": {"name": "r²SCAN+rVV10 by independent particles, moved to HSE06's gap, without excitons, local fields, phonons or spin–orbit coupling", "program": "dft", "known_error": "In our tests on 54 crystals with direct gaps over 1.2 eV, it missed the refractive index measured below the gap by 3% on average, while Abbe numbers were about a quarter too high, and absorption near the edge was often only half the measured."}, "notes": ["If p, d or f levels of Tl form a band edge, spin–orbit coupling mixes them, which can brighten a weak or forbidden transition, though not one that parity forbids, and can shrink the spread between polarisations.", "The onsets share the error of HSE06's gap. In our tests on 56 compounds of Tl, Pb or Bi, HSE06 without spin–orbit coupling missed the measured gap by 0.5 eV on average, and was usually too wide.", "Coordinates of k are in the reciprocal axes of the conventional cell.", "The remaining notes are on the crystal's structure and ground state.", "Without spin–orbit coupling, a narrow gap in r²SCAN+rVV10 of a compound of Sb, Te, Hg or Tl can be too wide as well as too narrow.", "With spin–orbit coupling a gap in r²SCAN+rVV10 is usually too narrow, so it needn't be nearer the real one than the gap without."], "caution": "Some of these results are doubtful; see the notes after them.", "structure": {"cell": {"a": 8.045, "c": 6.885}, "sites": [["Tl", "4c", 0, 0.5, 0], ["Cd", "2a", 0, 0, 0], ["Sn", "2b", 0, 0, 0.5], ["Se", "8i", 0.1739, 0.1739, 0.2655]], "relaxed_in": "r²SCAN+rVV10", "starting_structure": "a calculated one, made by putting other elements into a structure from the Materials Project or the Crystallography Open Database and relaxing it with the learned potential PET-OMat"}, "values": {"refractive_index_at_long_wavelengths": 2.95, "electronic_permittivity": 8.7, "refractive_index_at_589_nm": 3.52, "refractive_index_at_589_nm_by_polarisation": {"across c": 3.55, "along c": 3.46}, "birefringence_at_long_wavelengths": 0.11, "birefringence_at_589_nm": 0.091, "abbe_number": null, "onset_of_direct_absorption_at_1_per_μm_eV": 2.12, "onset_above_band_gap_eV": 1.02, "onset_of_direct_absorption_at_10_per_μm_eV": 2.45, "direct_absorption_at_589_nm_per_μm": 0.67, "efficiency_of_an_ideal_solar_cell_0.5_μm_thick_by_direct_absorption_percent": 10.2}, "ground_state": {"method": "r²SCAN+rVV10", "program": "dft", "energy_above_hull_meV_per_atom": 0, "magnetic_order": "none"}, "notes_on_the_results": {"notes": ["Every transition is moved up by 0.18 eV, which makes the least direct gap 1.11 eV, as in HSE06. That is also its band gap.", "The transition across r²SCAN+rVV10's least direct gap, at the zone-boundary point k = (1, 0, 0), is forbidden or nearly so: its Kane energy 2|p|²/m is under 0.01 eV. The first transition at that point whose mean Kane energy is 1 eV or more lies 1.22 eV higher.", "Direct absorption that is under 1 per μm, but can still matter in a thick piece, begins at the least direct gap of 1.11 eV.", "Some polarisation reaches 1 per μm at 2.11 eV, and at 2.43 eV all of them do, a spread of 0.32 eV. By axis, it is first reached at 2.11 eV across c and 2.43 eV along c.", "Up to 8 eV, the mean ε₂, smoothed by 0.1 eV, has peaks of 6.7 at 2.8 eV and 13 at 5.0 eV.", "Light of 589 nm lies above the direct gap, so the index there is the real part of a complex one, which we haven't tested and which can change fast with the wavelength. The mean index rises by 0.4982 from 656 to 486 nm, for an Abbe number of 5.1, which doesn't count, since the crystal absorbs at or near those wavelengths.", "Sunlight (AM1.5G) offers 44.1 mA/cm² above the band gap of 1.11 eV, of which a film 500 nm thick on a mirror, with no reflection at its front, absorbs 14.2. With only the radiative loss of a perfect absorber with that gap, a film's efficiency would be 10.2%.", "Spin–orbit coupling, which is left out, narrows the least direct gap by 0.22 eV, and may move the onsets by as much. The absorption at 589 nm could then be much stronger."]}, "run_times": {"this_property": ["HSE06 single point with band energies (8 atoms, 4×4×4 k-mesh, bands at 2 k-points): 47 s on 16 vCPUs (Intel Xeon).", "r²SCAN+rVV10 single point with independent-particle optics, 2 runs (8 atoms, 144 k-points): 22 s (1 k-point for the optics, 13 empty bands) and 5.3 min (41 empty bands, k·p interpolation between the k-points) on 4 vCPUs (AMD EPYC).", "Together these used 35 vCPU-minutes."]}}